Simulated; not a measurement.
{"subject": "A step of wet etching: the Si–N bond of Si(NHSiH₃)₂(NH₂)–NH₂, attacked in water by F⁻ with NH₄⁺, with 3 further water molecules", "context": "The cluster is a free molecule that stands for one site of silicon nitride, with no lattice to hold it. The etchant is met in ammonium fluoride. Clusters and etchants are crossed systematically, so this needn't be a workable etch, and one step's rate isn't a film's etch rate.", "cluster_smiles": "N[Si:1](N[SiH3])(N[SiH3])[NH2:2]", "etchant_smiles": "[F-:3].[NH4+]", "numbered_atoms": "1 is the centre, 2 leaves it, and 3 or an atom like it attacks. Protons on N, O, S and halogens are free to move, so the names are of the starting forms.", "total_charge": 0, "method": {"search": "A learned potential (OrbMol-v2), with a correction for the solvent that we fitted to DFT, searched at random for the complexes, intermediates and saddles, with protons passing directly or by way of the other molecules. It kept only paths on which the named etchant breaks the named bond, though a water may bind the centre too, and which leave the cluster's other bonds whole. So an attack by another of the molecules, on another bond or on a capping group may be faster. Most of that search ran on a quicker network that we taught to copy the potential, which then refined the lowest. All structures are closed shells, so no path by way of radicals, or of the solid's own electrons and holes, was searched.", "structures_and_vibrations": "B3LYP-D4 in PySCF, in a C-PCM continuum of water with SMD's radii (but at least 2 Å for metals), then converged the lowest candidates, followed each saddle downhill to both its ends by relaxations in short steps, and gave the vibrations, by differences of its forces. Its basis is def2-SVP on H to F, and def2-TZVP on heavier atoms without the main groups' f functions, with diffuse functions on N, chalcogens and halogens. Every structure, vibration and energy here is from DFT or beyond. ", "energies": "Final energies are single points by PySCF, in the def2-TZVPD basis with density fitting, in SMD's continuum of water at 25 °C, with SMD18's radii for Br and I and at least 2 Å for each metal. Elements past Kr have def2's scalar-relativistic core potentials, and there is no other relativity, no spin–orbit coupling and no counterpoise correction. The second continuum is C-PCM, with 1.2 times the van der Waals radii (1.32 Å for H, and at least 2.4 Å for metals) and no surface tensions. The values in a vacuum are on the same structures. There most ions with two or more negative charges don't bind their last electrons, which only the basis holds in. CCSD(T) is a composite estimate of its basis limit in a vacuum, with ωB97M-V's solvation energy added: Hartree–Fock in quadruple zeta, MP2's correlation extrapolated from triple and quadruple zeta (both by PySCF), and Psi4's DLPNO-CCSD(T) less its local MP2 in triple zeta, with its normal cut-offs, but for a tight one on pairs and looser ones on triples. The bases are jun-cc-pV(n+d)Z for H, B to F and Al to Cl, cc-pwCVnZ for the d block, and aug-cc-pwCVnZ less its highest diffuse shell for the heavier p block, with core potentials from Cu on. The d block's outer cores and the heavier p block's d shells are correlated, and other cores are frozen. On 14 small reactions of ours, the local approximation was 0.014 eV (0.6% of their mean size) from canonical CCSD(T) on average, and at most 0.04 eV (3%), and bound every complex a little too weakly.", "charges_and_bond_orders": "Charges, Wiberg's bond orders (both in intrinsic atomic orbitals) and frontier levels are ωB97M-V's in SMD. Atoms are numbered by their lines in that point's own structure, and angles are in degrees.", "free_energies": "A free energy adds to each method's energy the zero-point and thermal terms of a rigid rotor and harmonic oscillator, with Grimme's free-rotor entropy for soft modes, at 1 mol/L. Each state is the lowest arrangement that was found for it, with no symmetry number or entropy of conformers, so values are for one bond. Changes of conformer and of hydrogen bonds, the moves of protons away from an intermediate's centre or within the reactants' and products' complexes, and a metal's uptake of water are all taken to be fast.", "barriers_and_rates": "The barrier is the largest rise in free energy along the path, from the separate reactants, their complex, or any intermediate that is reached before that rise's top. B3LYP-D4, with estimated thermal terms, judges which minima off the path are so reached. But where such a minimum seemed deep enough to raise the barrier, and its way in lay within about 30 kJ/mol of that top, ωB97M-V at 25 °C settles it for all methods. Every method's barrier is along the path that is lowest by ωB97M-V, which needn't be its own lowest. Rates are Eyring's, with no tunnelling or recrossing. The continuum is that of pure water at 25 °C at every temperature, which is a rough stand-in for a hot or concentrated bath, and its own entropy is counted in the energy. Bringing molecules together costs a gas's entropy here, so a barrier from the separate reactants probably grows too fast with temperature, by roughly 15 kJ/mol in 100 K, and these rates give no reliable activation energy."}, "known_errors": "These calculations missed their check against measurements, in every method. On 31 measured rates of molecules in water, ωB97M-V's barriers are 13 kJ/mol (17%) off on average, which is over a hundredfold in rate. It orders 49 of 53 clearly different pairs of molecules' rates rightly, but its differences are about as far off as the measured ones are large. Against 19 etch rates of Si, Ge and their compounds, each taken as one site's barrier, it's 27 kJ/mol (30%) off, and orders only 16 of 21 clear pairs rightly, so it doesn't predict selectivities. Its 22 activation energies are 30 kJ/mol (51%) too low on average. No molecule tested an oxidation, fluoride's attack on Si, or any bond of Si or Ge but Si–O, and nothing tested HfO₂, ZrO₂, a low-k film or any III–V compound but AlN. For Si–N bonds, ωB97M-V's barriers are 38 kJ/mol (40%) too low on average against six etch rates of silicon nitride, and they wrongly make it faster than silica in dilute HF. In our own tests, three new searches in place of the one, with an earlier and less thorough way of following them up, moved 102 barriers by 4 kJ/mol (6%) on average, 13 of them by over 10, and by at most 26. Converging and vibrating the structures again in a triple-zeta basis on every atom moved 21 smaller cases' barriers by 1.2 kJ/mol (1.4%) on average, and by at most 4. The forces leave out the grid's response. Adding it, on a finer grid, moved 34 structures' free energies by 0.3 kJ/mol on average (0.4% of a typical barrier), and by at most 3.", "separate_reactants": {"about": "The zero of every level is the cluster alone at 1 mol/L, and the etchant together with its waters at 1 mol/L, each in the continuum. That leaves out the coming together of F⁻ and NH₄⁺ from a dilute bath, whose free energy is −6 kJ/mol by ωB97M-V at 1 mol/L, from three waters round each. The etchant's waters are arranged as in a further search, for forms with fewer hydrogen bonds, whose softer vibrations lower the free energy. ", "cluster": {"centre": "Si2", "centre's_charge": 1.74, "centre's_neighbours": [{"atoms": "Si2–N3", "group": "NH₂, which leaves", "length_ang": 1.723, "bond_order": 0.78, "charge": -1.05, "hydrogen_bonds_accepted": 0}, {"atoms": "Si2–N1", "group": "NH₂", "length_ang": 1.717, "bond_order": 0.82, "charge": -1.05, "hydrogen_bonds_accepted": 0, "angle_from_the_leaving_atom": 124}, {"atoms": "Si2–N4", "group": "NH(Si)", "length_ang": 1.727, "bond_order": 0.76, "charge": -1.2, "hydrogen_bonds_accepted": 0, "angle_from_the_leaving_atom": 103}, {"atoms": "Si2–N6", "group": "NH(Si)", "length_ang": 1.727, "bond_order": 0.76, "charge": -1.2, "hydrogen_bonds_accepted": 0, "angle_from_the_leaving_atom": 103}], "highest_filled_eV": -9.36, "lowest_empty_eV": 0.837}, "etchant_with_its_waters": {"molecules": "F⁻ + NH₄⁺ + 3 H₂O", "highest_filled_eV": -11.274, "imaginary_modes_counted_as_real_per_cm": ["50i", "33i", "23i", "15i"]}}, "mechanism": "associative: the centre takes a new group, and the bond breaks afterwards", "lowest_path_found": [{"point": "the reactants' complex", "molecules": "Si₃H₁₂N₄ + F⁻ + NH₄⁺ + 3 H₂O", "free_energy_at_25_C_kJ_per_mol": {"ωB97M-V": 32.2, "PBE0-D3(BJ)": 20.1, "r²SCAN-D4": 24.0, "LC-ωPBE-D3(BJ)": 31.9, "ωB97M-V in C-PCM": 31.2}, "energy_without_thermal_terms_by_ωB97M-V_kJ_per_mol": -44.8, "centre": "Si2", "centre's_charge": 1.75, "centre's_neighbours": [{"atoms": "Si2–N7", "group": "NH₂, which leaves", "length_ang": 1.733, "bond_order": 0.77, "charge": -1.02, "hydrogen_bonds_accepted": 1}, {"atoms": "Si2–N1", "group": "NH₂", "length_ang": 1.736, "bond_order": 0.77, "charge": -1.02, "hydrogen_bonds_accepted": 1, "angle_from_the_leaving_atom": 105}, {"atoms": "Si2–N3", "group": "NH(Si)", "length_ang": 1.729, "bond_order": 0.75, "charge": -1.19, "hydrogen_bonds_accepted": 0, "angle_from_the_leaving_atom": 110}, {"atoms": "Si2–N5", "group": "NH(Si)", "length_ang": 1.712, "bond_order": 0.8, "charge": -1.2, "hydrogen_bonds_accepted": 0, "angle_from_the_leaving_atom": 112}], "imaginary_modes_counted_as_real_per_cm": ["30i"]}, {"point": "saddle 1", "what": "Between the two ends of its descents, Si2–F8 forms.", "unstable_mode_per_cm": "108i", "that_mode_mostly_changes": ["Si2–F8"], "free_energy_at_25_C_kJ_per_mol": {"ωB97M-V": 54.1, "PBE0-D3(BJ)": 55.3, "r²SCAN-D4": 52.2, "LC-ωPBE-D3(BJ)": 58.1, "ωB97M-V in C-PCM": 58.8}, "energy_without_thermal_terms_by_ωB97M-V_kJ_per_mol": -23.5, "centre": "Si2", "centre's_charge": 1.75, "centre's_neighbours": [{"atoms": "Si2–N7", "group": "NH₂, which leaves", "length_ang": 1.718, "bond_order": 0.83, "charge": -1.0, "hydrogen_bonds_accepted": 1}, {"atoms": "Si2–N1", "group": "NH₃", "length_ang": 1.844, "bond_order": 0.54, "charge": -0.79, "hydrogen_bonds_accepted": 0, "angle_from_the_leaving_atom": 110}, {"atoms": "Si2–N3", "group": "NH(Si)", "length_ang": 1.741, "bond_order": 0.75, "charge": -1.19, "hydrogen_bonds_accepted": 0, "angle_from_the_leaving_atom": 102}, {"atoms": "Si2–N5", "group": "NH(Si)", "length_ang": 1.707, "bond_order": 0.82, "charge": -1.17, "hydrogen_bonds_accepted": 0, "angle_from_the_leaving_atom": 128}, {"atoms": "Si2–F8", "group": "F", "length_ang": 2.326, "bond_order": 0.15, "charge": -0.66, "hydrogen_bonds_accepted": 2, "angle_from_the_leaving_atom": 80}]}, {"point": "intermediate 1", "what": "an adduct", "molecules": "Si₃H₁₃N₄F + NH₃ + 3 H₂O", "free_energy_at_25_C_kJ_per_mol": {"ωB97M-V": -1.6, "PBE0-D3(BJ)": -2.6, "r²SCAN-D4": -5.6, "LC-ωPBE-D3(BJ)": 2.0, "ωB97M-V in C-PCM": -6.7}, "energy_without_thermal_terms_by_ωB97M-V_kJ_per_mol": -86.3, "note": "It's the same molecule as intermediate 2, but for its conformer and any protons away from the centre, with a like group named as the one that leaves. So no saddle need be crossed between them.", "centre": "Si2", "centre's_charge": 1.75, "centre's_neighbours": [{"atoms": "Si2–N7", "group": "NH₂, which leaves", "length_ang": 1.759, "bond_order": 0.73, "charge": -1.0, "hydrogen_bonds_accepted": 1}, {"atoms": "Si2–N1", "group": "NH₃", "length_ang": 1.976, "bond_order": 0.45, "charge": -0.78, "hydrogen_bonds_accepted": 0, "angle_from_the_leaving_atom": 89}, {"atoms": "Si2–N3", "group": "NH(Si)", "length_ang": 1.741, "bond_order": 0.75, "charge": -1.18, "hydrogen_bonds_accepted": 0, "angle_from_the_leaving_atom": 122}, {"atoms": "Si2–N5", "group": "NH(Si)", "length_ang": 1.747, "bond_order": 0.73, "charge": -1.18, "hydrogen_bonds_accepted": 0, "angle_from_the_leaving_atom": 118}, {"atoms": "Si2–F8", "group": "F", "length_ang": 1.745, "bond_order": 0.44, "charge": -0.63, "hydrogen_bonds_accepted": 0, "angle_from_the_leaving_atom": 90}]}, {"point": "intermediate 2", "what": "an adduct", "molecules": "Si₃H₁₃N₄F + NH₃ + 3 H₂O", "free_energy_at_25_C_kJ_per_mol": {"ωB97M-V": -3.3, "PBE0-D3(BJ)": -2.9, "r²SCAN-D4": -7.8, "LC-ωPBE-D3(BJ)": 2.4, "ωB97M-V in C-PCM": -5.5}, "energy_without_thermal_terms_by_ωB97M-V_kJ_per_mol": -89.9, "note": "It's the same molecule as intermediate 1, but for its conformer and any protons away from the centre, with a like group named as the one that leaves. So no saddle need be crossed between them.", "centre": "Si2", "centre's_charge": 1.76, "centre's_neighbours": [{"atoms": "Si2–N7", "group": "NH₃, which leaves", "length_ang": 1.995, "bond_order": 0.43, "charge": -0.77, "hydrogen_bonds_accepted": 0}, {"atoms": "Si2–N1", "group": "NH₂", "length_ang": 1.759, "bond_order": 0.72, "charge": -1.0, "hydrogen_bonds_accepted": 1, "angle_from_the_leaving_atom": 89}, {"atoms": "Si2–N3", "group": "NH(Si)", "length_ang": 1.742, "bond_order": 0.75, "charge": -1.18, "hydrogen_bonds_accepted": 0, "angle_from_the_leaving_atom": 90}, {"atoms": "Si2–N5", "group": "NH(Si)", "length_ang": 1.739, "bond_order": 0.74, "charge": -1.18, "hydrogen_bonds_accepted": 0, "angle_from_the_leaving_atom": 89}, {"atoms": "Si2–F8", "group": "F", "length_ang": 1.739, "bond_order": 0.45, "charge": -0.63, "hydrogen_bonds_accepted": 0, "angle_from_the_leaving_atom": 179}], "imaginary_modes_counted_as_real_per_cm": ["37i"]}, {"point": "saddle 2", "what": "Between the two ends of its descents, Si2–N7 breaks.", "unstable_mode_per_cm": "93i", "that_mode_mostly_changes": ["Si2–N7"], "free_energy_at_25_C_kJ_per_mol": {"ωB97M-V": 18.8, "PBE0-D3(BJ)": 22.2, "r²SCAN-D4": 19.4, "LC-ωPBE-D3(BJ)": 28.9, "ωB97M-V in C-PCM": 16.5}, "energy_without_thermal_terms_by_ωB97M-V_kJ_per_mol": -53.7, "centre": "Si2", "centre's_charge": 1.81, "centre's_neighbours": [{"atoms": "Si2–N7", "group": "NH₃, which leaves", "length_ang": 2.73, "bond_order": 0.12, "charge": -0.84, "hydrogen_bonds_accepted": 0}, {"atoms": "Si2–N1", "group": "NH₂", "length_ang": 1.72, "bond_order": 0.81, "charge": -1.01, "hydrogen_bonds_accepted": 1, "angle_from_the_leaving_atom": 78}, {"atoms": "Si2–N3", "group": "NH(Si)", "length_ang": 1.712, "bond_order": 0.79, "charge": -1.18, "hydrogen_bonds_accepted": 0, "angle_from_the_leaving_atom": 80}, {"atoms": "Si2–N5", "group": "NH(Si)", "length_ang": 1.708, "bond_order": 0.78, "charge": -1.19, "hydrogen_bonds_accepted": 0, "angle_from_the_leaving_atom": 83}, {"atoms": "Si2–F8", "group": "F", "length_ang": 1.672, "bond_order": 0.53, "charge": -0.59, "hydrogen_bonds_accepted": 1, "angle_from_the_leaving_atom": 172}], "other_imaginary_modes_counted_as_real_per_cm": ["66i"]}, {"point": "the products' complex", "molecules": "Si₃H₁₂N₃OF + 2 NH₃ + 2 H₂O", "free_energy_at_25_C_kJ_per_mol": {"ωB97M-V": -46.2, "PBE0-D3(BJ)": -42.3, "r²SCAN-D4": -50.1, "LC-ωPBE-D3(BJ)": -38.4, "ωB97M-V in C-PCM": -55.1}, "energy_without_thermal_terms_by_ωB97M-V_kJ_per_mol": -124.2, "centre": "Si2", "centre's_charge": 1.79, "centre's_neighbours": [{"atoms": "Si2–N7", "group": "NH₃, which leaves", "length_ang": 3.949, "bond_order": 0, "charge": -0.86, "hydrogen_bonds_accepted": 1}, {"atoms": "Si2–N1", "group": "NH₃", "length_ang": 1.94, "bond_order": 0.47, "charge": -0.78, "hydrogen_bonds_accepted": 0}, {"atoms": "Si2–N3", "group": "NH(Si)", "length_ang": 1.738, "bond_order": 0.75, "charge": -1.18, "hydrogen_bonds_accepted": 0}, {"atoms": "Si2–N5", "group": "NH(Si)", "length_ang": 1.737, "bond_order": 0.74, "charge": -1.18, "hydrogen_bonds_accepted": 0}, {"atoms": "Si2–F8", "group": "F", "length_ang": 1.748, "bond_order": 0.45, "charge": -0.63, "hydrogen_bonds_accepted": 0}, {"atoms": "Si2–O11", "group": "OH", "length_ang": 1.696, "bond_order": 0.67, "charge": -0.89, "hydrogen_bonds_accepted": 1}]}], "barrier": {"at_25_C_kJ_per_mol": {"ωB97M-V": 54.1, "PBE0-D3(BJ)": 55.3, "r²SCAN-D4": 52.2, "LC-ωPBE-D3(BJ)": 58.1, "ωB97M-V in C-PCM": 58.8}, "range_over_the_methods_kJ_per_mol": 6.6, "that_range_as_percent_of_ωB97M-V's_barrier": 12, "by_ωB97M-V_it_runs": "from the separate reactants to saddle 1", "its_parts_by_ωB97M-V_kJ_per_mol": {"energy_in_a_vacuum": -88.0, "the_continuum": 64.5, "zero_point_energy": 14.9, "thermal_enthalpy": -4.6, "minus_T_times_entropy": 67.3}, "the_same_rise_by_the_structures'_B3LYP-D4_kJ_per_mol": 65.3}, "rates": [{"celsius": 25, "barrier_by_ωB97M-V_kJ_per_mol": 54.1, "log10_of_the_rate_per_second_with_1_mol_per_L_of_etchant_with_its_parts_together": {"ωB97M-V": 3.3, "PBE0-D3(BJ)": 3.1, "r²SCAN-D4": 3.7, "LC-ωPBE-D3(BJ)": 2.6, "ωB97M-V in C-PCM": 2.5}}, {"celsius": 80, "barrier_by_ωB97M-V_kJ_per_mol": 66.2, "log10_of_the_rate_per_second_with_1_mol_per_L_of_etchant_with_its_parts_together": {"ωB97M-V": 3.1, "PBE0-D3(BJ)": 2.9, "r²SCAN-D4": 3.4, "LC-ωPBE-D3(BJ)": 2.5, "ωB97M-V in C-PCM": 2.4}}], "another_path": {"mechanism": "associative: the centre takes a new group, and the bond breaks afterwards", "points": ["the reactants' complex", {"point": "saddle 3", "what": "Between the two ends of its descents, Si2–F8 forms.", "unstable_mode_per_cm": "135i", "that_mode_mostly_changes": ["Si2–F8"], "free_energy_at_25_C_kJ_per_mol": {"ωB97M-V": 56.0, "PBE0-D3(BJ)": 54.9, "r²SCAN-D4": 53.4, "LC-ωPBE-D3(BJ)": 57.1, "ωB97M-V in C-PCM": 60.0}, "energy_without_thermal_terms_by_ωB97M-V_kJ_per_mol": -15.2, "centre": "Si2", "centre's_charge": 1.75, "centre's_neighbours": [{"atoms": "Si2–N7", "group": "NH₃, which leaves", "length_ang": 1.834, "bond_order": 0.56, "charge": -0.8, "hydrogen_bonds_accepted": 0}, {"atoms": "Si2–N1", "group": "NH₂", "length_ang": 1.72, "bond_order": 0.81, "charge": -1.0, "hydrogen_bonds_accepted": 1, "angle_from_the_leaving_atom": 115}, {"atoms": "Si2–N3", "group": "NH(Si)", "length_ang": 1.706, "bond_order": 0.81, "charge": -1.17, "hydrogen_bonds_accepted": 0, "angle_from_the_leaving_atom": 111}, {"atoms": "Si2–N5", "group": "NH(Si)", "length_ang": 1.74, "bond_order": 0.73, "charge": -1.19, "hydrogen_bonds_accepted": 0, "angle_from_the_leaving_atom": 100}, {"atoms": "Si2–F8", "group": "F", "length_ang": 2.357, "bond_order": 0.16, "charge": -0.69, "hydrogen_bonds_accepted": 2, "angle_from_the_leaving_atom": 76}], "other_imaginary_modes_counted_as_real_per_cm": ["23i"]}, "intermediate 2", "saddle 2", "the products' complex"], "barrier_at_25_C_kJ_per_mol": {"ωB97M-V": 56.0, "PBE0-D3(BJ)": 54.9, "r²SCAN-D4": 53.4, "LC-ωPBE-D3(BJ)": 57.1, "ωB97M-V in C-PCM": 60.0}}, "net_reaction": {"about": "That bond's reaction with the neutral reagent, between separate molecules in the continuum with no explicit water, each at 1 mol/L but for water, which is pure. Against eight measured equilibria, ωB97M-V's net reactions are 28 kJ/mol (109%) too favourable for the four in which HF replaces a borate's OH, and 6 (47%) off on average for the rest. Against the NBS tables (Wagman et al., J. Phys. Chem. Ref. Data 11, Suppl. 2, 1982), ωB97M-V in SMD hydrates a lone HF 14 kJ/mol (43%) too weakly, and a water 4 kJ/mol (16%) too strongly, which by itself makes the side with HF too high.", "smiles": "F + N[Si](N)(N[SiH3])N[SiH3] >> N + N[Si](F)(N[SiH3])N[SiH3]", "free_energy_at_25_C_kJ_per_mol": {"ωB97M-V": -92.9, "PBE0-D3(BJ)": -88.8, "r²SCAN-D4": -96.0, "LC-ωPBE-D3(BJ)": -90.0, "CCSD(T)": -91.0, "ωB97M-V in C-PCM": -95.4}, "energy_without_thermal_terms_by_ωB97M-V_kJ_per_mol": -88.1}, "other_saddles_or_held_points": {"about": "These are the structures' own B3LYP-D4 energies, with no thermal terms, above the reactants' complex. None is on the paths above.", "list": [{"between": ["intermediate 1", "an adduct"], "is_a_saddle": true, "energy_kJ_per_mol": 20.5, "changing_bonds_ang": ["N–H 1.46", "N–H 1.18"]}, {"between": ["intermediate 2", "an adduct"], "is_a_saddle": true, "energy_kJ_per_mol": 30.7, "changing_bonds_ang": ["N–H 1.31", "N–H 1.08", "O–H 1.21"]}, {"between": ["the reactants' complex", "an adduct"], "is_a_saddle": true, "energy_kJ_per_mol": 36.0, "changing_bonds_ang": ["Si–F 2.22"]}]}, "starts_in_the_search": 9475, "series": ["Si–NH₂, with NH₂ or NHSiH₃ on the centre, in which what changes is the number of NHSiH₃ groups on the centre", "Si(NHSiH₃)₂(NH₂)–NH₂ with each etchant"], "structures_ang": {"the separate cluster": ["N -2.078 -1.458 -0.126", "Si -0.740 -0.382 -0.084", "N -0.831 1.268 -0.572", "N 0.408 -1.050 -1.188", "Si 1.712 -0.251 -1.990", "N -0.308 -0.267 1.584", "Si 0.581 0.983 2.375", "H -2.837 -1.350 0.543", "H -2.434 -1.792 -1.020", "H -0.946 1.498 -1.558", "H -1.343 1.936 0.000", "H 0.391 -2.064 -1.290", "H 2.580 0.507 -1.050", "H 2.537 -1.284 -2.667", "H 1.243 0.717 -3.017", "H -0.499 -1.092 2.153", "H 1.868 1.288 1.695", "H -0.177 2.261 2.452", "H 0.874 0.532 3.760"], "the reactants' complex": ["N -0.429 -1.940 0.731", "Si -1.051 -0.319 0.719", "N -2.701 -0.147 1.205", "Si -3.351 0.704 2.561", "N -0.959 0.288 -0.879", "Si -2.169 1.208 -1.696", "N -0.023 0.550 1.811", "F 1.749 0.256 -1.998", "N 2.139 -1.994 -0.643", "O 2.367 1.258 0.378", "O 1.172 1.330 -4.292", "O 3.989 -0.761 1.226", "H -0.942 -2.603 0.147", "H -0.308 -2.366 1.652", "H -3.387 -0.684 0.671", "H -2.831 2.094 2.615", "H -3.023 0.069 3.867", "H -4.828 0.738 2.420", "H -0.041 0.242 -1.344", "H -2.544 2.458 -0.983", "H -3.423 0.437 -1.903", "H -1.629 1.583 -3.029", "H 0.278 0.070 2.660", "H -0.289 1.505 2.051", "H 1.240 -2.071 -0.102", "H 2.914 -1.779 0.012", "H 2.329 -2.863 -1.149", "H 2.035 -1.180 -1.307", "H 2.160 0.963 -0.546", "H 1.555 1.019 0.892", "H 1.386 0.919 -3.410", "H 0.236 1.568 -4.227", "H 4.900 -0.601 0.939", "H 3.482 0.048 0.949"], "saddle 1": ["N -0.628 -0.927 0.774", "Si -0.194 -0.106 -0.819", "N -1.678 -0.328 -1.701", "Si -3.198 0.483 -1.628", "N -0.113 1.582 -0.571", "Si 0.825 2.522 0.541", "N 0.896 -1.091 -1.711", "F 1.732 0.122 0.466", "N -2.421 0.786 2.134", "O 1.249 -3.587 -0.264", "O 2.740 -2.040 1.580", "O 3.980 0.485 -0.868", "H -1.075 -1.837 0.624", "H 0.185 -1.074 1.378", "H -1.716 -1.201 -2.231", "H -2.981 1.948 -1.504", "H -3.956 0.199 -2.872", "H -4.052 0.072 -0.478", "H -0.784 2.123 -1.115", "H 2.250 2.722 0.183", "H 0.203 3.879 0.472", "H 0.714 2.092 1.955", "H 0.664 -1.244 -2.691", "H 1.893 -0.923 -1.606", "H -3.377 0.434 2.217", "H -1.323 -0.318 1.315", "H -2.103 1.000 3.082", "H -2.478 1.678 1.637", "H 1.769 -3.174 0.458", "H 1.042 -2.816 -0.843", "H 2.474 -2.040 2.511", "H 2.390 -1.189 1.209", "H 3.133 0.406 -0.362", "H 3.939 1.363 -1.275"], "intermediate 1": ["N 1.182 -0.521 -1.255", "Si -0.500 0.371 -0.724", "N 0.292 1.921 -0.734", "Si -0.406 3.424 -0.268", "N -0.547 -0.586 0.737", "Si -1.880 -0.699 1.823", "N -1.272 -0.282 -2.164", "F -1.996 1.132 -0.249", "N 1.640 1.238 2.414", "O -1.974 -2.909 -1.636", "O 3.386 0.292 0.541", "O 0.663 -3.484 -1.109", "H 1.966 -0.304 -0.612", "H 1.556 2.255 2.459", "H 1.285 1.959 -0.954", "H -1.534 3.857 -1.134", "H 0.662 4.456 -0.380", "H -0.899 3.449 1.136", "H 0.174 -1.291 0.878", "H -1.532 -1.739 2.831", "H -3.155 -1.117 1.180", "H -2.149 0.562 2.563", "H 1.494 -0.239 -2.189", "H -2.124 0.198 -2.451", "H 1.707 0.902 3.377", "H 0.765 -3.723 -0.175", "H 0.766 0.875 2.022", "H 2.804 0.644 1.287", "H -1.786 -1.934 -1.796", "H -0.310 -3.357 -1.232", "H -0.696 -0.439 -2.990", "H 3.893 -0.433 0.935", "H 1.079 -1.549 -1.270", "H -2.554 -2.929 -0.860"], "intermediate 2": ["N 0.474 2.019 -1.481", "Si -0.247 0.442 -1.183", "N -1.761 -0.015 -1.915", "Si -1.956 -0.863 -3.402", "N 0.581 -0.629 -0.092", "Si 1.766 -1.804 -0.504", "N -1.226 1.234 0.364", "F 0.620 -0.246 -2.525", "N -1.311 -1.972 2.520", "O 0.927 -0.661 3.413", "O 0.791 1.930 2.420", "O 2.598 2.192 0.306", "H 1.682 -1.148 3.050", "H -1.117 -2.491 1.660", "H -2.629 0.210 -1.433", "H -3.419 -1.045 -3.612", "H -1.426 -0.133 -4.584", "H -1.335 -2.215 -3.409", "H 0.419 -0.532 0.907", "H 2.191 -2.456 0.766", "H 1.260 -2.874 -1.406", "H 2.988 -1.242 -1.140", "H 1.871 2.152 -0.385", "H -1.843 0.551 0.813", "H -1.708 -2.639 3.185", "H -2.053 -1.305 2.295", "H -1.819 2.025 0.097", "H 0.884 1.010 2.762", "H 0.114 -1.169 3.097", "H 0.853 2.147 -2.418", "H -0.579 1.571 1.101", "H 1.498 2.028 1.741", "H 2.976 3.081 0.226", "H -0.064 2.849 -1.236"], "saddle 2": ["N -1.129 1.702 -0.622", "Si -0.849 0.025 -0.887", "N -2.048 -1.148 -1.230", "Si -2.338 -1.984 -2.720", "N 0.424 -0.615 0.054", "Si 0.682 -2.258 0.513", "N -2.177 -0.007 1.499", "F -0.219 0.151 -2.431", "N 1.192 1.072 3.128", "O 2.624 0.357 -2.725", "O 1.182 2.654 0.852", "O 3.359 1.504 -0.300", "H 2.872 0.754 -1.857", "H 0.273 0.689 3.362", "H -2.685 -1.374 -0.469", "H -3.415 -2.973 -2.467", "H -2.777 -1.077 -3.813", "H -1.129 -2.700 -3.201", "H 1.096 0.058 0.423", "H -0.370 -2.771 1.432", "H 0.708 -3.166 -0.663", "H 1.990 -2.332 1.211", "H -1.839 1.970 0.054", "H -2.039 -0.926 1.924", "H 1.807 0.270 2.972", "H 1.534 1.543 3.969", "H -3.176 0.200 1.567", "H 1.147 2.105 1.691", "H 1.660 0.241 -2.667", "H -1.216 2.275 -1.461", "H -1.699 0.662 2.106", "H 0.394 2.369 0.329", "H 3.600 0.794 0.314", "H 2.561 1.935 0.113"], "the products' complex": ["N -0.053 1.412 -0.748", "Si 0.150 0.759 1.068", "N -1.193 1.724 1.605", "Si -1.834 1.791 3.204", "N -0.025 -0.883 0.530", "Si -0.033 -2.292 1.522", "N -2.820 0.808 -1.534", "F 0.380 0.189 2.705", "N 1.418 -2.865 -2.180", "O 1.584 -0.189 -2.671", "O 1.692 1.465 1.071", "O 3.502 0.910 -0.983", "H 0.135 2.415 -0.818", "H -3.060 -0.053 -1.036", "H -1.697 2.280 0.918", "H -0.878 2.321 4.212", "H -2.997 2.721 3.165", "H -2.328 0.484 3.710", "H -0.166 -1.057 -0.462", "H 1.252 -2.539 2.229", "H -1.108 -2.295 2.550", "H -0.273 -3.455 0.623", "H -3.015 0.636 -2.523", "H -3.490 1.517 -1.225", "H 1.752 -3.442 -2.955", "H 0.467 -3.177 -1.972", "H -1.030 1.251 -1.092", "H 1.989 -3.108 -1.367", "H 1.513 -1.188 -2.524", "H 1.636 -0.063 -3.630", "H 2.898 0.509 -1.648", "H 2.160 1.344 1.910", "H 0.574 0.942 -1.419", "H 2.902 1.129 -0.236"], "saddle 3": ["N 1.309 -1.610 0.577", "Si 0.534 -0.088 0.366", "N -0.772 0.098 -0.716", "Si -0.750 1.006 -2.186", "N 1.793 0.873 -0.354", "Si 3.143 0.396 -1.318", "N 0.255 0.873 1.902", "F -1.149 -1.299 1.488", "N -1.096 3.204 1.142", "O -1.801 -3.301 -0.132", "O 0.596 -3.125 -1.729", "O -3.254 0.187 1.930", "H 2.306 -1.598 0.792", "H 0.835 -2.276 1.184", "H -1.651 -0.352 -0.470", "H -2.107 0.891 -2.781", "H 0.237 0.498 -3.172", "H -0.458 2.448 -1.972", "H 1.713 1.883 -0.225", "H 4.213 -0.264 -0.518", "H 2.745 -0.570 -2.374", "H 3.716 1.609 -1.951", "H 1.127 1.107 2.389", "H -0.342 0.347 2.549", "H -0.249 1.797 1.671", "H -1.161 3.961 1.826", "H -0.671 3.602 0.300", "H -2.055 2.950 0.891", "H -1.035 -3.326 -0.741", "H -1.581 -2.564 0.491", "H 1.123 -3.938 -1.754", "H 0.972 -2.599 -0.978", "H -2.483 -0.419 1.766", "H -4.002 -0.402 2.108"]}, "run_times": ["search by a learned potential (OrbMol-v2) plus a model of solvation (34 atoms): 984 s on 32 vCPUs (AMD EPYC).", "convergence of saddles, with the descents to their ends, by B3LYP-D4 in C-PCM water, in PySCF, 6 runs (34 atoms): 529 to 1,125 s each on 16 vCPUs (AMD EPYC).", "relaxation of the lowest candidates by B3LYP-D4 in C-PCM water, in PySCF, 4 runs (34 atoms): 473 to 860 s each on 16 vCPUs (AMD EPYC, Intel Xeon).", "vibrations by B3LYP-D4 in C-PCM water, in PySCF, 7 runs (34 atoms): 807 to 1,453 s each on 32 vCPUs (AMD EPYC, Intel Xeon).", "def2-TZVPD single points in PySCF, in four functionals in SMD water, and in ωB97M-V also in C-PCM and a vacuum, 9 runs (34 atoms): 735 to 893 s each on 8 vCPUs (AMD EPYC, Intel Xeon).", "search by a learned potential (OrbMol-v2) plus a model of solvation, 3 runs (15 to 19 atoms): 206 to 451 s each on 16 vCPUs (AMD EPYC).", "relaxation of the lowest candidates by B3LYP-D4 in C-PCM water, in PySCF, 2 runs (17 to 19 atoms): 163 to 219 s each on 8 vCPUs (AMD EPYC).", "vibrations by B3LYP-D4 in C-PCM water, in PySCF, 2 runs (17 to 19 atoms): 234 to 304 s each on 16 vCPUs (AMD EPYC).", "relaxation of the lowest candidates by B3LYP-D4 in C-PCM water, in PySCF, 3 runs (2 to 15 atoms): 12 to 152 s each on 4 vCPUs (AMD EPYC, Intel Xeon).", "vibrations by B3LYP-D4 in C-PCM water, in PySCF, 3 runs (2 to 15 atoms): 7 to 250 s each on 4 vCPUs (AMD EPYC).", "search by a learned potential (OrbMol-v2) plus a model of solvation, 2 runs (2 to 4 atoms): 11 to 14 s each on 4 vCPUs (AMD EPYC).", "def2-TZVPD single points in PySCF, in four functionals in SMD water, and in ωB97M-V also in C-PCM and a vacuum, 5 runs (2 to 19 atoms): 11 to 300 s each on 4 vCPUs (AMD EPYC)."]}